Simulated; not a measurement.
{"formula": "Ba3Hf2MoO9", "space_group": "C2/m", "property": "effective masses", "method": {"name": "r²SCAN+U without spin–orbit coupling or phonons, as the bare bands' conductivity masses, averaged over each edge's carriers at 300 K", "program": "The DFT code and BoltzTraP2 26.3.1"}, "notes": ["A carrier's mass is the harmonic mean over directions.", "The distance to the next band is the least at one k-point, among the states within 0.1 eV of the edge.", "The moments are held in their order, which a real crystal may have lost at 300 K. Another order, even of nearly the same energy, can halve or double a heavy mass.", "Values are capped at 50 mₑ. A heavier mass is only rough, and the interpolation's noise can make it far too light.", "These masses can depend strongly on the U, and with the same U two codes differed by a quarter in one of our tests. Real carriers in such a crystal may hop as small polarons, which are left out.", "The remaining notes are on the crystal's structure and ground state.", "The gap in r²SCAN+U may be too narrow, but a U on Mo or W can also open a gap in a crystal that is really a metal.", "r²SCAN+U can choose the wrong magnetic order, or give one to a crystal that really has none.", "With a U, an order of the d orbitals can distort a crystal far more than it really does."], "caution": "Some of these results are doubtful; see the notes after them.", "values": {"electron_mass_mₑ": 0.85, "electron_masses_by_direction_mₑ": {"along b": 0.51, "at 20° from [101]": 0.65, "along [10−1]": "over 50"}, "electron_density_of_states_mass_mₑ": 1.9, "effective_density_of_conduction_states_at_300_K_per_cm3": 6.6e+19, "distance_to_the_next_conduction_band_of_its_spin_eV": 0.84, "hole_mass_mₑ": 3.9, "hole_masses_by_direction_mₑ": {"at 5° from [10−1]": 1.9, "along b": 7.7, "at 15° from [101]": 9.8}, "hole_density_of_states_mass_mₑ": 4.2, "effective_density_of_valence_states_at_300_K_per_cm3": 2.2e+20, "distance_to_the_next_valence_band_of_its_spin_eV": 0.01}, "structure": {"cell": {"a": 10.204, "b": 5.84, "c": 7.188, "beta": 90.74}, "sites": [["Ba", "2a", 0, 0, 0], ["Ba", "4i", 0.3327, 0, 0.664], ["Hf", "4i", 0.333, 0, 0.1683], ["Mo", "2c", 0, 0, 0.5], ["O", "2b", 0, 0.5, 0], ["O", "4e", 0.25, 0.25, 0], ["O", "4i", 0.1698, 0, 0.3343], ["O", "8j", 0.0798, 0.2457, 0.6643]], "relaxed_in": "r²SCAN+U (U = 2.7 eV on Mo)", "starting_structure": "a calculated one from the Alexandria database"}, "ground_state": {"method": "r²SCAN+U", "program": "dft", "energy_above_hull_meV_per_atom": 5, "magnetic_order": "antiferromagnetic"}, "notes_on_the_results": {"notes": ["Electrons: 0.51 mₑ along b, 0.65 at 20° from [101] and 1900 along [10−1], with a harmonic mean of 0.85. Their density-of-states mass, with all bands and valleys, is 1.91 mₑ. At the edge's own wavevector, the next band of its spin lies 0.85 eV higher. Among the states within 0.1 eV of the edge, that vertical distance falls to about 0.84 eV.", "The magnetic cell is twice as large as the crystal's primitive cell. That folds the bands, so the next band can be the same one, brought from another wavevector.", "The remaining notes are on the crystal's structure and ground state.", "The crystal's relaxation began in space group P-3m1 with 15 atoms in the primitive cell, and didn't keep that symmetry."], "on_the_method": {"known_error": "We have no test on magnets or on bands as narrow as its holes', whose masses depend strongly on the functional and the U, and whose real carriers often hop as small polarons."}}, "run_times": {"this_property": ["r²SCAN+U single point with band energies, 5 runs (30 atoms, 108 k-points, spin-polarised): from 59 s (bands at 40 k-points) to 2.6 min (bands at 320 k-points) on 16 vCPUs (AMD EPYC), summing to 10 min.", "BoltzTraP2, band interpolation and Boltzmann transport (30 atoms, 6 bands, 541 irreducible k-points): 4 s on 4 vCPUs (Intel Xeon).", "Together these used 2.7 vCPU-hours."]}}